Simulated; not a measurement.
{"formula": "RbScTiBr6", "space_group": "C2/c", "property": "refractive index and optical absorption", "method": {"name": "r²SCAN+U+rVV10 by independent particles, moved to HSE06's gap, without excitons, local fields, phonons or spin–orbit coupling", "program": "dft", "known_error": "We have no test on magnets, and in our tests on 54 other crystals with direct gaps over 1.2 eV, it missed the refractive index measured below the gap by 3% on average."}, "notes": ["In a magnet one shift for all transitions is crude, and those within an ion's own shell, which colour many such crystals, are missing.", "HSE06 can hold up moments and open a false gap in a compound that is really a metal, as many with one d electron or a mixed valence are.", "The onsets share the error of HSE06's gap. In our tests on 44 magnetic insulators of 3d metals, HSE06 missed the measured gap, mostly an edge of absorption, by 0.7 eV on average, and was usually too wide.", "The remaining notes are on the crystal's structure and ground state.", "The crystal's structure is within 0.1 Å of space group P-31c.", "In our tests on five chlorides and bromides, the gap in r²SCAN with a U was up to 1.5 eV too narrow.", "r²SCAN+U+rVV10 can choose the wrong magnetic order, or give one to a crystal that really has none.", "With a U, an order of the d orbitals can distort a crystal far more than it really does."], "caution": "The crystal's structure or ground state is in some doubt; see the notes after the results.", "values": {"refractive_index_at_long_wavelengths": 1.82, "electronic_permittivity": 3.3, "refractive_index_at_589_nm": 1.93, "refractive_index_at_589_nm_by_polarisation": {"along c": 1.85, "along a": 1.96, "along b": 1.98}, "birefringence_at_long_wavelengths": 0.042, "birefringence_at_589_nm": 0.128, "abbe_number": null, "onset_of_direct_absorption_at_1_per_μm_eV": 2.25, "onset_above_band_gap_eV": 0.08, "onset_of_direct_absorption_at_10_per_μm_eV": 4.68, "direct_absorption_at_589_nm_per_μm": 0, "efficiency_of_an_ideal_solar_cell_0.5_μm_thick_by_direct_absorption_percent": 7.2}, "structure": {"cell": {"a": 6.885, "b": 11.958, "c": 15.046, "beta": 90.11}, "sites": [["Rb", "4a", 0, 0, 0], ["Sc", "4e", 0, 0.3346, 0.25], ["Ti", "4e", 0, 0.6666, 0.25], ["Br", "8f", 0.127, 0.497, 0.3547], ["Br", "8f", 0.1777, 0.1847, 0.3523], ["Br", "8f", 0.1865, 0.181, 0.8517]], "relaxed_in": "r²SCAN+U+rVV10 (U = 1.4 eV on Ti)", "starting_structure": "a calculated one from the Alexandria database"}, "ground_state": {"method": "r²SCAN+U+rVV10", "program": "dft", "energy_above_hull_meV_per_atom": 34, "magnetic_order": "ferromagnetic", "kind_of_order_is_decided_in_this_method": false}, "notes_on_the_results": {"notes": ["Every transition is moved up by 0.73 eV, which makes the least direct gap 2.21 eV, as in HSE06. The band gap in HSE06 is 2.17 eV, and without phonons nothing is absorbed between the two.", "The transition across r²SCAN+U+rVV10's least direct gap, at Γ, is forbidden or nearly so: its Kane energy 2|p|²/m is under 0.01 eV. The first transition at that point whose mean Kane energy is 1 eV or more lies 2.52 eV higher.", "The polarisations' onsets lie close together: their spread, from where one reaches 1 per μm to where all do, is 0.04 eV.", "Up to 9 eV, the mean ε₂, smoothed by 0.1 eV, has 7 peaks, of which the lowest in energy and the most prominent are 0.82 at 2.4 eV, 2.3 at 5.1 eV, 3.4 at 6.6 eV and 3.3 at 7.3 eV.", "The mean index doesn't rise from 656 nm to 486, where it is 1.88 and 1.72, so it has no Abbe number.", "Sunlight (AM1.5G) offers 11.2 mA/cm² above the band gap of 2.17 eV, of which a film 500 nm thick on a mirror, with no reflection at its front, absorbs 4.3. With only the radiative loss of a perfect absorber with that gap, a film's efficiency would be 7.2%.", "The remaining notes are on the crystal's structure and ground state.", "The crystal's relaxation began in space group P-31c with 18 atoms in the primitive cell, and didn't keep that symmetry.", "The magnetic order is undecided, since the lowest states are too close to rank with confidence."]}, "run_times": {"this_property": ["HSE06 single point with band energies (18 atoms, 12 k-points, bands at 5 k-points, spin-polarised): 2.4 min on 16 vCPUs (Intel Xeon).", "r²SCAN+U+rVV10 single point with independent-particle optics (18 atoms, 75 k-points, 202 bands, k·p interpolation between the k-points, spin-polarised): 3.1 min on 16 vCPUs (Intel Xeon).", "r²SCAN+U+rVV10 single point with independent-particle optics (18 atoms, 75 k-points, 1 k-point for the optics, 50 empty bands, spin-polarised): 2.2 min on 16 vCPUs (Intel Xeon).", "Together these used 2.1 vCPU-hours."]}}